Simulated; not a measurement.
{"formula": "BaPbSn2Cl8", "space_group": "P-1", "property": "relaxed structure and formation energy", "method": {"name": "r²SCAN+rVV10", "program": "dft"}, "notes": ["The values with spin–orbit coupling rest on a further run, with no atom moved. All the others leave it out. In our tests on four compounds of Pb, formation energies lay 0.12 eV per atom below measured enthalpies on average without the coupling, and 0.03 below with it.", "The hull is built from a list of measured and predicted phases of these elements, in the same method. Most of those were relaxed by a learned potential and then loosely by DFT, which in a few left the potential's cell as it was.", "Without spin–orbit coupling, which lowers free atoms of Tl, Pb, Bi and Po, the cohesive energy is too high.", "A label such as Cl1 counts that element's sites, in the structure's order.", "The formation energy is relative to bcc Ba, fcc Pb, grey Sn and Cl₂ molecules.", "Our list of phases has no other structure of this formula, so none was compared.", "Without spin–orbit coupling, the gap in r²SCAN+rVV10 of a halide of Tl or Pb is typically about 10% too narrow.", "With spin–orbit coupling a gap in r²SCAN+rVV10 is usually too narrow, so it needn't be nearer the real one than the gap without."], "structure": {"cell": {"a": 6.007, "b": 6.846, "c": 9.255, "alpha": 90.81, "beta": 91.27, "gamma": 90.68}, "sites": [["Ba", "1a", 0, 0, 0], ["Pb", "1b", 0, 0, 0.5], ["Sn", "2i", 0.5261, 0.5069, 0.2568], ["Cl", "2i", 0.2132, 0.2, 0.2674], ["Cl", "2i", 0.2876, 0.1133, 0.7437], ["Cl", "2i", 0.2658, 0.6573, 0.4473], ["Cl", "2i", 0.265, 0.6306, 0.0517]], "relaxed_in": "r²SCAN+rVV10", "before_relaxation": {"source": "a calculated one from the Alexandria database", "space_group": "P-1", "cell": {"a": 6.604, "b": 6.923, "c": 9.205, "alpha": 90.36, "beta": 90.25, "gamma": 91.16}, "sites": [["Ba", "1a", 0, 0, 0], ["Pb", "1b", 0, 0, 0.5], ["Sn", "2i", 0.4944, 0.5129, 0.2568], ["Cl", "2i", 0.2058, 0.2003, 0.264], ["Cl", "2i", 0.2564, 0.1423, 0.7391], ["Cl", "2i", 0.274, 0.673, 0.4608], ["Cl", "2i", 0.2847, 0.6542, 0.0382]]}}, "values": {"formation_energy_eV_per_atom": -1.656, "energy_above_hull_meV_per_atom": 77, "cohesive_energy_eV_per_atom": 3.55, "band_gap_eV": 3.51, "gap_is_direct": false, "least_direct_gap_eV": 3.68, "density_g_per_cm3": 3.78, "volume_Å3_per_atom": 31.7, "magnetic_order": "none", "formation_energy_with_spin_orbit_eV_per_atom": -1.624, "band_gap_with_spin_orbit_eV": 3.09, "least_direct_gap_with_spin_orbit_eV": 3.15, "dimensions_of_bonding": 3, "is_polar": false, "nearest_neighbours_Å": {"Sn–Cl": 2.59, "Pb–Cl": 2.88, "Ba–Cl": 3.04}, "neighbours": {"Ba": "6 Cl (2 at 3.04, 2 at 3.06 and 2 at 3.07 Å) [BaCl₆ octahedron, angles 74 to 106°]", "Pb": "6 Cl (2 at 2.88 and 4 at 2.90 Å) [PbCl₆ octahedron, angles 79 to 101°]", "Sn": "6 Cl (4 at 2.59 to 2.82 and 2 at 3.21 to 3.27 Å)", "Cl1 and Cl2": "1 Sn at 2.81 to 2.82 Å, 1 Pb at 2.88 to 2.90 Å and 1 Ba at 3.06 to 3.07 Å", "Cl3": "2 Sn at 2.59 and 3.21 Å and 1 Pb at 2.90 Å", "Cl4": "2 Sn at 2.59 and 3.27 Å and 1 Ba at 3.04 Å"}, "lowest_mixture_of_other_formulas": [{"formula": "SnCl2", "space_group": "Pnma", "share_of_atoms": 0.5, "formation_energy_eV_per_atom": -1.218, "structure_is_from": "the Materials Project"}, {"formula": "BaCl2", "space_group": "Pnma", "share_of_atoms": 0.25, "formation_energy_eV_per_atom": -3.03, "structure_is_from": "the Materials Project"}, {"formula": "PbCl2", "space_group": "Pnma", "share_of_atoms": 0.25, "formation_energy_eV_per_atom": -1.464, "structure_is_from": "the Materials Project"}], "energy_above_that_mixture_meV_per_atom": 77}, "notes_on_the_results": {"notes": ["DFT reaches this structure both by itself and after a learned potential has taken the relaxation's first steps. No distortion of lower symmetry was looked for, except any that an order of spins or orbitals brings, so the crystal may be unstable against one.", "Through its 6 Cl, Ba shares edges with 2 Pb, and corners with 8 Sn. Through its 6 Cl, Pb shares edges with 2 Ba, and corners with 8 Sn. Through its 6 Cl, Sn shares edges with 2 Sn, and corners with 4 Ba and 4 Pb.", "No moments survive from a start with parallel spins.", "The band gap is indirect, from a point near k = (0.22, 0.13, −0.42) to a point near k = (0.24, 0.3, −0.03). The least direct gap lies at a point near k = (0.23, 0.27, −0.12). Here k is in the reciprocal axes of the conventional cell."], "on_the_method": {"known_error": "On compounds with a large volume per atom in our tests, it missed measured formation enthalpies by 0.06 eV per atom and volumes by 1.7% on average. Its competing phases and elements may have used any of our builds. Put on one zero, their energies agreed within 0.13 meV per atom in nine of ten, but about one magnetic run in fifty ended in another state."}}, "run_times": {"relaxation_and_ground_state": ["The learned potential PET-MAD, first guess at the structure, which DFT may not use (12 atoms): 12 s on 4 vCPUs (AMD EPYC).", "r²SCAN+rVV10 single point, 3 runs (12 atoms): from 7 s to 11 s (both of those: 24 k-points, spin-polarised) on 16 vCPUs (Intel Xeon), summing to 27 s.", "r²SCAN+rVV10 single point (12 atoms, 18 k-points): 9 s on 4 vCPUs (Intel Xeon).", "r²SCAN+rVV10 relaxation, 4 runs (12 atoms): from 7 s (24 k-points, 2 steps) to 15 s (24 k-points, 8 steps) on 16 vCPUs (Intel Xeon), summing to 41 s.", "r²SCAN+rVV10 single point with band energies, 3 runs (12 atoms, 24 k-points): from 9 s (bands at 45 k-points) to 13 s (bands at 53 k-points) on 16 vCPUs (Intel Xeon), summing to 33 s.", "r²SCAN+rVV10 single point with band energies (12 atoms, 24 k-points, bands at 15 k-points): 16 s on 4 vCPUs (Intel Xeon).", "r²SCAN+rVV10+SOC single point with band energies, 2 runs (12 atoms, 18 k-points): 15 s (with a search for the band edges over many further k-points) and 18 s (bands at 16 k-points) on 16 vCPUs (Intel Xeon).", "Together these used 38 vCPU-minutes."]}}